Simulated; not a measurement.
{"formula": "Rb3KNa2Br6", "space_group": "C2/m", "property": "relaxed structure and formation energy", "method": {"name": "r²SCAN+rVV10", "program": "dft"}, "notes": ["A learned potential took the relaxation's first steps, and DFT finished it. No distortion of lower symmetry was looked for, except any that an order of spins or orbitals brings, so the crystal may be unstable against one.", "The hull is built from a list of measured and predicted phases of these elements, in the same method. Most of those were relaxed by a learned potential and then loosely by DFT, which in a few left the potential's cell as it was.", "A label such as Rb1 counts that element's sites, in the structure's order.", "The formation energy is relative to bcc Rb, bcc K, bcc Na and solid Br₂.", "Our list of phases has no other structure of this formula, so none was compared.", "The gap of a halide in r²SCAN+rVV10 is typically 25 to 35% too narrow, by our tests."], "values": {"formation_energy_eV_per_atom": -1.894, "energy_above_hull_meV_per_atom": 28, "cohesive_energy_eV_per_atom": 3.11, "band_gap_eV": 4.76, "gap_is_direct": true, "least_direct_gap_eV": 4.76, "density_g_per_cm3": 3.33, "volume_Å3_per_atom": 34.1, "magnetic_order": "none", "dimensions_of_bonding": 3, "is_polar": false, "nearest_neighbours_Å": {"Na–Br": 3.01, "K–Br": 3.2, "Rb–Br": 3.31}, "neighbours": {"Rb1": "6 Br (4 at 3.31 and 2 at 3.40 Å) [RbBr₆ octahedron, angles 82 to 98°]", "Rb2": "6 Br at 3.32 to 3.43 Å [RbBr₆ octahedron, angles 82 to 96°]", "K": "6 Br (4 at 3.20 and 2 at 3.23 Å) [KBr₆ octahedron, angles 83 to 97°]", "Na": "6 Br (1 at 3.01, 3 at 3.07 and 2 at 3.10 Å) [NaBr₆ octahedron, angles 85 to 96°]", "Br1": "2 Na at 3.10 Å, 1 K at 3.23 Å and 3 Rb (1 at 3.32 and 2 at 3.43 Å)", "Br2": "3 Na (1 at 3.01 and 2 at 3.07 Å) and 3 Rb (1 at 3.40 and 2 at 3.41 Å)", "Br3": "1 Na at 3.07 Å, 2 K at 3.20 Å and 3 Rb (2 at 3.31 and 1 at 3.42 Å)"}, "lowest_mixture_of_other_formulas": [{"formula": "RbBr", "space_group": "Pm-3m", "share_of_atoms": 0.5, "formation_energy_eV_per_atom": -1.985, "structure_is_from": "the Materials Project"}, {"formula": "NaBr", "space_group": "Fm-3m", "share_of_atoms": 0.333, "formation_energy_eV_per_atom": -1.8, "structure_is_from": "the Materials Project"}, {"formula": "KBr", "space_group": "Fm-3m", "share_of_atoms": 0.167, "formation_energy_eV_per_atom": -1.979, "structure_is_from": "the Materials Project"}], "energy_above_that_mixture_meV_per_atom": 28}, "structure": {"cell": {"a": 20.044, "b": 4.558, "c": 9.247, "beta": 104.35}, "sites": [["Rb", "2a", 0, 0, 0], ["Rb", "4i", 0.3362, 0, 0.6681], ["K", "2c", 0, 0, 0.5], ["Na", "4i", 0.3297, 0, 0.1608], ["Br", "4i", 0.1658, 0, 0.6098], ["Br", "4i", 0.1747, 0, 0.0638], ["Br", "4i", 0.4876, 0, 0.2517]], "relaxed_in": "r²SCAN+rVV10", "before_relaxation": {"source": "a calculated one from the Alexandria database", "space_group": "C2/m", "cell": {"a": 20.49, "b": 4.684, "c": 9.426, "beta": 104.04}, "sites": [["Rb", "2a", 0, 0, 0], ["Rb", "4i", 0.3354, 0, 0.6683], ["K", "2c", 0, 0, 0.5], ["Na", "4i", 0.3303, 0, 0.1624], ["Br", "4i", 0.166, 0, 0.6077], ["Br", "4i", 0.175, 0, 0.0642], ["Br", "4i", 0.4888, 0, 0.2511]]}}, "notes_on_the_results": {"notes": ["Through its 6 Br, Na shares edges with 4 Na. That count leaves out Rb and K.", "The RbBr in the mixture lies 3 meV per atom below its usual form, which is in space group Fm-3m (COD 9009737).", "No moments survive from a start with parallel spins.", "The band gap is direct, at Γ."], "on_the_method": {"known_error": "On compounds with a large volume per atom in our tests, it missed measured formation enthalpies by 0.06 eV per atom and volumes by 1.7% on average. Its competing phases and elements may have used any of our builds. Put on one zero, their energies agreed within 0.13 meV per atom in nine of ten, but about one magnetic run in fifty ended in another state."}}, "run_times": {"relaxation_and_ground_state": ["The learned potential PET-MAD, first guess at the structure, which DFT may not use (12 atoms): 8 s on 4 vCPUs (AMD EPYC).", "r²SCAN+rVV10 single point (12 atoms, 24 k-points, spin-polarised): 17 s on 4 vCPUs (Intel Xeon).", "r²SCAN+rVV10 single point (12 atoms, 96 k-points): 8 s on 16 vCPUs (Intel Xeon).", "r²SCAN+rVV10 relaxation (12 atoms, 24 k-points, 5 steps): 10 s on 16 vCPUs (Intel Xeon).", "r²SCAN+rVV10 single point with band energies (12 atoms, 24 k-points, bands at 74 k-points): 12 s on 16 vCPUs (Intel Xeon).", "r²SCAN+rVV10 single point with band energies (12 atoms, 24 k-points, bands at 5 k-points): 15 s on 4 vCPUs (Intel Xeon).", "Together these used 11 vCPU-minutes."]}}